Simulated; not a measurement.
{"formula": "Cd3PuO6", "space_group": "P-1", "property": "relaxed structure and formation energy", "method": {"name": "r²SCAN+U (U = 1 eV on Pu)", "program": "dft", "known_error": "On 18 oxides and halides of Np and Pu in our tests, each left out of the fit of its elements' energies, it missed measured formation enthalpies by 0.04 eV per atom on average, but, partly against estimated enthalpies, it put some halides 0.05 to 0.27 too low."}, "notes": ["A learned potential took the relaxation's first steps, and DFT finished it. No distortion of lower symmetry was looked for, except any that an order of spins or orbitals brings, so the crystal may be unstable against one.", "The values with spin–orbit coupling rest on a further run, with no atom moved and the spins started along c. All the others leave it out.", "The hull is built from a list of measured and predicted phases of these elements, in the same method. Most of those were relaxed by a learned potential and then loosely by DFT, which in a few left the potential's cell as it was.", "The energies of the metals with a U, and of O₂, F₂ and Cl₂, each have a shift that is fitted to measured formation enthalpies.", "The density takes Pu's mass number as 244.", "A label such as Cd1 counts that element's sites, in the structure's order.", "The formation energy is relative to hcp Cd, Pu's fitted energy and O₂'s fitted energy.", "The moments on plutonium are the spins alone, without the orbital moment, which opposes the spin and is usually as large or larger. The real moments on plutonium, and their order, may be quite different, or they may vanish.", "Plutonium has no stable isotope, so this crystal is radioactive.", "Its gap is called direct or indirect in the zone of the magnetic cell, which is twice as large as the crystal's primitive cell and folds its bands.", "The formation energy isn't corrected for spin–orbit coupling.", "In our tests on NpO₂ and PuO₂, the gap in r²SCAN+U was 0.9 to 1.4 eV too narrow (against the measured gaps in McCleskey et al., J. Appl. Phys. 113, 013515, 2013).", "r²SCAN+U can choose the wrong magnetic order, or give one to a crystal that really has none."], "caution": "Some of these results are doubtful; see the notes after them.", "structure": {"cell": {"a": 6.513, "b": 6.583, "c": 6.826, "alpha": 91.91, "beta": 90.71, "gamma": 90.22}, "sites": [["Cd", "2i", 0.0619, 0.5626, 0.2417], ["Cd", "2i", 0.2481, 0.0482, 0.5092], ["Cd", "2i", 0.4348, 0.7357, 0.9285], ["Pu", "1a", 0, 0, 0], ["Pu", "1h", 0.5, 0.5, 0.5], ["O", "2i", 0.0238, 0.9027, 0.3039], ["O", "2i", 0.0826, 0.6967, 0.9182], ["O", "2i", 0.2116, 0.4368, 0.5428], ["O", "2i", 0.2856, 0.0721, 0.9977], ["O", "2i", 0.4182, 0.5656, 0.2072], ["O", "2i", 0.4647, 0.8127, 0.6061]], "relaxed_in": "r²SCAN+U (U = 1 eV on Pu)", "before_relaxation": {"source": "a calculated one from the Alexandria database", "space_group": "R-3", "cell": {"a": 9.522, "c": 11.402}, "sites": [["Cd", "18f", 0.0395, 0.2653, 0.2099], ["Pu", "3a", 0, 0, 0], ["Pu", "3b", 0, 0, 0.5], ["O", "18f", 0.0212, 0.1851, 0.8873], ["O", "18f", 0.0283, 0.1953, 0.4011]]}}, "values": {"formation_energy_eV_per_atom": -1.822, "energy_above_hull_meV_per_atom": 60, "band_gap_eV": 1.35, "gap_is_direct": false, "least_direct_gap_eV": 1.37, "density_g_per_cm3": 7.69, "volume_Å3_per_atom": 14.63, "magnetic_order": "antiferromagnetic", "kind_of_order_is_decided_in_this_method": true, "net_moment_μB_per_formula_unit": 0.0, "band_gap_with_spin_orbit_eV": 1.28, "dimensions_of_bonding": 3, "is_polar": false, "nearest_neighbours_Å": {"Pu–O": 1.92, "Cd–O": 2.2}, "neighbours": {"Cd1 and Cd3": "6 O at 2.20 to 2.46 Å", "Cd2": "5 O (3 at 2.21, 1 at 2.24 and 1 at 2.57 Å)", "Pu1 and Pu2": "6 O at 1.92 to 2.19 Å [PuO₆ octahedron, uneven bonds, angles 86 to 94°]", "O1, O2, O5 and O6": "1 Pu at 2.12 to 2.19 Å and 3 Cd at 2.20 to 2.41 Å", "O3": "1 Pu at 1.95 Å and 3 Cd (1 at 2.32, 1 at 2.44 and 1 at 2.57 Å)", "O4": "1 Pu at 1.92 Å and 2 Cd at 2.26 and 2.46 Å"}, "shortest_distances_of_other_pairs_Å": {"Cd–Cd": 3.29, "Cd–Pu": 3.3}, "lowest_mixture_of_other_formulas": [{"formula": "CdO", "space_group": "Fm-3m", "share_of_atoms": 0.6, "formation_energy_eV_per_atom": -1.331, "structure_is_from": "the Materials Project"}, {"formula": "PuO2", "space_group": "Fm-3m", "share_of_atoms": 0.3, "formation_energy_eV_per_atom": -3.613, "structure_is_from": "the Materials Project"}, {"formula": "O2", "share_of_atoms": 0.1}], "energy_above_that_mixture_meV_per_atom": 60}, "notes_on_the_results": {"notes": ["The crystal's relaxation began in space group R-3 with 20 atoms in the primitive cell, and didn't keep that symmetry.", "Through its 6 O, Cd1 shares edges with 4 Cd and 2 Pu, and corners with 4 Cd (Cd–O–Cd 109 to 121°) and 2 Pu. Through its 5 O, Cd2 shares edges with 3 Cd and 1 Pu, and corners with 4 Cd (Cd–O–Cd 109 to 122°) and 3 Pu. Through its 6 O, Cd3 shares edges with 3 Cd and 2 Pu, and corners with 4 Cd (Cd–O–Cd 114 to 122°) and 2 Pu. Through its 6 O, Pu1 shares edges with 4 Cd, and corners with 8 Cd. Through its 6 O, Pu2 shares edges with 6 Cd, and corners with 6 Cd.", "Another structure of this formula, one built by analogy in space group P2_1/c, lies 4 meV per atom below the crystal, which counts as a tie, and its volume is about 8% smaller.", "Occupations of the f shells' natural orbitals, out of 1 for each spin, with U = 1 eV on Pu: Pu2, majority 0.99 × 2, 0.57, 0.39, 0.31, 0.23, 0.20 and minority 0.34, 0.23, 0.22, 0.15, 0.14, 0.08, 0.00; Pu1, majority 0.99 × 2, 0.57, 0.38, 0.31, 0.23, 0.19 and minority 0.36, 0.24, 0.22, 0.15, 0.14, 0.08, 0.00. These 5f orbitals are found without spin–orbit coupling, which would mix them, so the real states are combinations of them.", "The electrons with a U may settle in several states, and this is the lowest that a search found in this cell. The orbitals with a U have less symmetry than the starting structure, and the atoms were free to follow. An order of f orbitals can distort a crystal far more here than it really does."]}, "run_times": {"relaxation_and_ground_state": ["The learned potential PET-OMat, first guess at the structure, which DFT may not use (20 atoms): 11 s on 4 vCPUs (AMD EPYC).", "r²SCAN+U single point, 9 runs (20 atoms): from 28 s (3×3×3 k-mesh, light settings) to 6.5 min (32 k-points, spin-polarised) on 4 vCPUs (Intel Xeon), summing to 25 min.", "r²SCAN+U single point, 21 runs (spin-polarised): from 14 s (20 atoms, 3×3×3 k-mesh, light settings) to 4.1 min (40 atoms, 64 k-points) on 16 vCPUs, summing to 20 min.", "r²SCAN+U search for the lowest filling of the orbitals, 2 runs (20 atoms, spin-polarised, light settings): 1.8 min (12 k-points) and 23 min (3×3×3 k-mesh) on 4 vCPUs (Intel Xeon).", "r²SCAN+U search for the lowest filling of the orbitals (40 atoms, 6 k-points, spin-polarised, light settings): 46 s on 16 vCPUs (Intel Xeon).", "r²SCAN+U relaxation, 2 runs (20 atoms, spin-polarised): 10 min (36 k-points, 14 steps) and 14 min (81 k-points, 17 steps) on 16 vCPUs (Intel Xeon).", "r²SCAN+U single point with band energies, 3 runs (40 atoms, spin-polarised): from 94 s (12 k-points, bands at 13 k-points) to 8.8 min (64 k-points, bands at 76 k-points) on 16 vCPUs (Intel Xeon), summing to 17 min.", "r²SCAN+U+SOC single point with band energies (40 atoms, 12 k-points, bands at 13 k-points): 18 min on 16 vCPUs (Intel Xeon).", "Together these used 24 vCPU-hours."]}}